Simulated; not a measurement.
{"formula": "Cu2Cd0.625Zn0.375GeS4", "space_group": "Pmn2_1", "property": "random alloy", "of": {"alloy": "Cu2Cd1-xZnxGeS4", "x": 0.375}, "method": {"name": "r²SCAN on a special quasirandom cell of 128 atoms, at 0 K and without the entropy of mixing; the gap is HSE06's without spin–orbit coupling, self-consistent on one k-point, plus what a dense mesh adds in the end members, and with degenerate band edges averaged", "program": "The DFT code, and icet 4.0 for the arrangement", "known_error": "In our tests on 80 compounds of Cu or Ag, HSE06 missed the measured gap by 0.35 eV on average, and was usually too narrow; in 15 alloys, mostly of tetrahedral semiconductors, its bowing was 0.2 eV off on average."}, "notes": ["In our tests two codes' mixing energies differed by up to 1.3 meV per atom, which here would be 0.04 eV in the interaction parameter.", "The distances are means over each shared site's 4 nearest atoms."], "structure": {"cell": {"a": 7.59, "b": 6.518, "c": 6.248}, "sites": [["Cu", "4b", 0.2492, 0.1713, 0], [{"Cd": 0.625, "Zn": 0.375}, "2a", 0, 0.3431, 0.4957], ["Ge", "2a", 0, 0.6737, 0.9943], ["S", "2a", 0, 0.3437, 0.8911], ["S", "2a", 0, 0.6948, 0.354], ["S", "4b", 0.2354, 0.8424, 0.865]], "relaxed_in": "r²SCAN", "starting_structure": "one between the relaxed Cu2CdGeS4 and Cu2ZnGeS4, both begun in the structure of Cu2CdGeS4, which is a measured one from the Crystallography Open Database"}, "values": {"band_gap_eV": 1.71, "band_gap_with_spin_orbit_eV": 1.7, "gap_type": "direct", "valence_top_at": "Γ", "conduction_bottom_at": "Γ", "bowing_at_this_x_eV": 0.02, "end_members_gaps_in_this_structure_eV": {"Cu2CdGeS4": 1.68, "Cu2ZnGeS4": 1.77}, "mixing_energy_meV_per_atom": 3.3, "interaction_parameter_eV_per_shared_site": 0.113, "formation_energy_eV_per_atom": -0.532, "density_g_per_cm3": 4.54, "volume_Å3_per_atom": 19.32, "volume_above_vegards_law_percent": 0.0, "mean_nearest_neighbour_distances_Å": {"Cd–S": 2.54, "Zn–S": 2.37}}, "ground_state": {"method": "r²SCAN", "program": "dft", "energy_above_hull_meV_per_atom": 5}, "notes_on_the_results": {"notes": ["The structure is the supercell's average, in Cu2CdGeS4's symmetry, and the atoms lie up to 0.13 Å from its sites. A learned potential took the relaxation's first steps, and DFT finished it.", "The formation energy is relative to fcc Cu, hcp Cd, hcp Zn, diamond Ge and orthorhombic S₈."]}, "run_times": {"this_property": ["r²SCAN single point (16 atoms, 36 k-points, spin-polarised): 7 s on 16 vCPUs (AMD EPYC).", "r²SCAN single point, 2 runs (16 atoms): 37 s (120 k-points) and 46 s (128 k-points) on 4 vCPUs (Intel Xeon 6975P-C).", "r²SCAN relaxation (16 atoms, 72 k-points, 4 steps): 25 s on 4 vCPUs (AMD EPYC 9R45).", "r²SCAN single point with band energies, 2 runs (16 atoms, 72 k-points): 19 s (bands at 4 k-points) and 41 s (bands at 95 k-points) on 4 vCPUs (AMD EPYC 9R45).", "The learned potential PET-MAD, first guess at the structure, which DFT may not use (16 atoms): 10 s on 4 vCPUs (AMD EPYC).", "r²SCAN single point, 7 runs (16 atoms): from 47 s (36 k-points, spin-polarised) to 65 s (192 k-points) on 4 vCPUs (Intel Xeon), summing to 6.5 min.", "r²SCAN relaxation, 2 runs (4 steps): 25 s (16 atoms, 72 k-points) and 4.2 min (128 atoms, 2×2×2 k-mesh) on 16 vCPUs (Intel Xeon).", "r²SCAN relaxation, 2 runs (16 atoms): 27 s (24 k-points, 5 steps) and 29 s (36 k-points, 2 steps) on 4 vCPUs (Intel Xeon).", "r²SCAN single point with band energies, 2 runs: 23 s (16 atoms, 96 k-points, bands at 95 k-points) and 40 s (128 atoms, 1 k-point, bands at 1 k-point) on 16 vCPUs (Intel Xeon).", "r²SCAN single point with band energies, 3 runs (16 atoms): from 26 s (8 k-points, bands at 3 k-points) to 44 s (96 k-points, bands at 4 k-points) on 4 vCPUs (Intel Xeon), summing to 97 s.", "The learned potential PET-MAD, relaxations of the shaken end members, with the choice of their supercell (128 atoms): 41 s on 4 vCPUs (AMD EPYC).", "HSE06 single point with band energies, 4 runs (16 atoms, bands at 3 k-points): from 46 s (8 k-points) to 69 s (54 k-points) on 16 vCPUs (Intel Xeon), summing to 3.8 min.", "icet and the learned potential PET-MAD, search for a special quasirandom structure, and its relaxation to start DFT from (128 atoms): 41 s on 4 vCPUs (Intel Xeon).", "r²SCAN+SOC single point with band energies, 2 runs (16 atoms, 8 k-points, bands at 3 k-points): 73 to 83 s each on 4 vCPUs (Intel Xeon).", "HSE06 single point with unfolded bands (128 atoms, 1 k-point, bands at 1 k-point): 53 min on 32 vCPUs (Intel Xeon).", "Together these used 32 vCPU-hours.", "Its runs, timed or not, include those on its pure end members."]}}